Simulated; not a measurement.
{"formula": "SrBiAuTe3", "space_group": "P2_1/m", "property": "lattice thermal conductivity", "of": {"temperature_K": 300}, "method": {"name": "harmonic phonons by finite displacements in r²SCAN+rVV10", "program": "Our DFT code for the forces and phonopy 4.13 for the interpolation, with our own scripts for the force constants and sums", "known_error": "In our tests of r²SCAN, 11 of 136 crystals with a measured structure had an imaginary mode, and in 7 crystals whose lowest mode was at 20i to 73i cm⁻¹, VASP's lay within 9 cm⁻¹ of it."}, "notes": ["The vibrations are calculated without spin–orbit coupling, which can shift them with such heavy atoms.", "The remaining notes are on the crystal's structure and ground state.", "The ground state's two gaps alone don't show whether spin–orbit coupling has inverted the bands.", "Without spin–orbit coupling, the gap in r²SCAN+rVV10 of a compound of Pb, Bi or Po can be far wider than the real one, as it is in PbTe and Bi₂Te₃.", "With spin–orbit coupling a gap in r²SCAN+rVV10 is usually too narrow, unless the bands are inverted, so it needn't be nearer the real one than the gap without."], "caution": "Some of these results are doubtful; see the notes after them.", "structure": {"cell": {"a": 8.918, "b": 4.442, "c": 9.868, "beta": 100.74}, "sites": [["Sr", "2e", 0.1698, 0.25, 0.2656], ["Bi", "2e", 0.6646, 0.25, 0.1517], ["Au", "2e", 0.0693, 0.25, 0.5791], ["Te", "2e", 0.0993, 0.25, 0.8761], ["Te", "2e", 0.5815, 0.25, 0.8338], ["Te", "2e", 0.7414, 0.25, 0.476]], "relaxed_in": "r²SCAN+rVV10", "starting_structure": "a calculated one from the Alexandria database"}, "values": {"conductivity_W_per_m_K": null}, "ground_state": {"method": "r²SCAN+rVV10", "program": "our DFT code", "energy_above_hull_meV_per_atom": 73, "magnetic_order": "none"}, "notes_on_the_results": {"notes": ["No conductivity was calculated, since the Boltzmann equation needs every phonon to be real.", "There are imaginary modes at 8 of the 8 wavevectors that were calculated. The lowest calculated mode is 24i cm⁻¹ at Γ. It has 74% of its kinetic energy on Au and 22% on Te, and moves the atoms mostly along b. Au moves furthest. So the crystal would probably distort at 0 K, unless zero-point motion prevents it. Heat can make such a structure stable, which harmonic phonons can't show."]}, "run_times": {"this_property": ["Our DFT code, r²SCAN+rVV10 single point, 97 runs: from 14 s (12 atoms, 192 k-points) to 5.7 min (24 atoms, 96 k-points) on 16 vCPUs, summing to 2.7 h.", "Our DFT code, r²SCAN DFPT permittivity and Born charges with their ground state (12 atoms, 72 k-points, 392-point k-mesh for the density and further k-points of its own for the field's response): 3.2 min on 16 vCPUs (AMD EPYC).", "phonopy, phonon spectrum and thermal properties from given force constants (12 atoms): 3 s on 4 vCPUs (AMD EPYC).", "phonopy, phonon density of states from given force constants (12 atoms): 2 s on 4 vCPUs (AMD EPYC).", "Together these used 44 vCPU-hours."]}}